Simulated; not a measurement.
{"material": "amorphous SiO₂/largely crystalline HfO₂ with an oxide layer of 50% Nb and 50% Ti", "family": "dipole layers between amorphous silica and largely crystalline hafnia", "design": {"dopant": "Nb", "codopant": "Ti", "share": 50}, "added_cations_1e14_per_cm2": {"Nb": 3.63, "Ti": 3.63}, "method": "Learned potentials made this structure. NEP89 quenched the two films, and PET-MAD relaxed them, and then, with every mass set to 25 u, melted the middle of the stack at 5000 K, held it at 3200 K for 4.5 ps, cooled it to 1400 K in 9 ps and then to 100 K, and relaxed it. r²SCAN at 500 eV (PAW, Γ point, dipole correction) then relaxed it for up to 12 steps, towards 0.12 eV/Å. Atoms tagged 0 stayed where the potentials put them, and those tagged 2 moved as one body. The undoped stacks' and crystalline oxides' values were calculated beforehand in the DFT code, with the same PAW files. A threshold shift is the vacuum step of a blank, which is the same stack with a layer of HfO₂, less this stack's.", "check_against_measurements": "This method missed its check: for six elements, differences between mean shifts were 0.32 V off, where 0.25 was allowed and predicting no change gives 0.44. That supports a large change's direction, and not its size. The other quantities are unchecked. No measured shift was compared for Nb. Measured with Ti alone, in other stacks: about +0.25 V for 1 nm of its oxide (Maeng et al., Applied Physics Letters 96, 082905, 2010).", "limits": "There is no silicon channel, gate metal or fixed charge, and the layer was put at the interface by hand. The potentials have no explicit long-range electrostatics. PET-MAD's energies favour large dipoles more than r²SCAN's do, so it probably exaggerates differences between layers. The slab's free faces can set its gap. The melt's height is fixed by an assumed volume for each oxide, which the added thickness mostly repeats.", "note": "This is one small glass. Its step scatters from glass to glass by 0.6 to 1.2 V, depending on the layer, so only the mean of many is a prediction. A state's shares are as the DFT code divides it among the atoms, and another division would give other shares.", "zero_of_the_shifts": "The blank only adds HfO₂ to HfO₂, which should shift nothing, yet its vacuum step lies 0.26 ± 0.05 V from that of the stack with no layer, for an unknown cause. So the zero of these shifts is unsure by about that much, and those from the blank were mostly more negative than the measured ones. This layer's mean shift is negative from the blank and positive from the stack with no layer, so the calculation doesn't show which way it moves a threshold.", "threshold_shift_of_all_cells_V": {"mean": -0.101, "standard_error": 0.06, "cells": 127, "mean_from_the_stack_with_no_layer": 0.162}, "r2SCAN": {"vacuum_step_hafnia_less_silica_eV": -1.531, "slab_gap_eV": 3.282, "highest_filled_state_shares": {"O": 0.94, "Si": 0.0, "Hf": 0.03, "Ti": 0.01, "Nb": 0.02}, "lowest_empty_state_shares": {"O": 0.22, "Si": 0.0, "Hf": 0.02, "Ti": 0.5, "Nb": 0.26}, "threshold_shift_V": 0.647, "largest_force_left_eV_per_angstrom": 0.072, "dopants": {"Nb": {"effective_coordination_number": 4.79, "oxygen_bond_angstrom": 1.93, "share_of_its_oxygens_on_Si": 0.11, "share_of_its_oxygens_on_Hf": 0.58}, "Ti": {"effective_coordination_number": 4.1, "oxygen_bond_angstrom": 1.85, "share_of_its_oxygens_on_Si": 0.24, "share_of_its_oxygens_on_Hf": 0.47}}, "Si_O_Si_bridges": 45, "oxygens_on_one_Si": 6, "O_O_bonds": 0}, "structure_from_the_learned_potentials": {"cell_angstrom": [10.5, 10.5, 29.0], "elements": "O Si O O O O Si O O O Si O O Si O O Si Si Si O O Si O O O Si Si O Si O O O Si O O Si Si O O Si O Si O Si O O O O Si Si O O Si O O Si O O Si O O O O O O O Si O O O Si O O O Hf O O O O O Hf O O Hf O O Hf O O O Hf O O O Hf O O O Hf O Hf O O O O O O O O O O O Hf O O Hf Hf Hf O O Hf O O Hf Hf Hf Hf Hf Hf Hf O O O Hf Hf Hf O O O O O O Hf O O Ti O O O O Nb O Ti O Nb O Nb O O O Ti O O O Ti O O Nb O O", "tags": "01001000101100110111010010110011010010011000100000010010000101110110111111221222111211221221211221211122211212222211212222212122211111112111121211111111111111111111111111", "positions_angstrom": [[7.891, 5.193, 6.191], [9.167, 1.431, 10.565], [6.822, 0.282, 7.921], [1.609, 0.13, 7.872], [2.488, 10.33, 10.307], [0.536, 1.276, 5.75], [8.693, 3.921, 6.855], [8.406, 7.182, 7.892], [3.483, 8.694, 12.024], [0.491, 7.145, 7.785], [9.349, 4.722, 9.881], [7.825, 1.723, 9.7], [2.058, 3.404, 5.241], [9.74, 7.282, 8.831], [0.038, 3.802, 10.414], [6.895, 8.743, 9.827], [4.563, 2.6, 8.13], [2.328, 8.79, 10.882], [1.665, 3.759, 10.441], [8.111, 4.812, 10.879], [5.439, 8.671, 7.624], [9.782, 9.008, 11.095], [3.94, 5.146, 5.102], [1.858, 6.798, 5.512], [2.248, 4.958, 9.486], [4.308, 0.776, 5.801], [5.064, 5.687, 11.401], [9.758, 8.741, 9.494], [6.03, 9.64, 8.775], [7.02, 7.79, 5.718], [4.433, 9.711, 14.291], [4.265, 0.718, 12.01], [7.302, 1.797, 8.187], [9.957, 6.202, 9.953], [4.41, 7.724, 5.357], [0.564, 7.515, 6.188], [6.924, 8.257, 11.394], [9.622, 7.086, 5.56], [4.414, 2.258, 5.052], [3.874, 0.755, 10.423], [6.1, 9.323, 12.295], [1.221, 1.483, 8.674], [6.127, 2.892, 8.228], [3.434, 6.524, 5.838], [5.699, 4.191, 11.657], [3.928, 3.719, 7.175], [5.436, 10.142, 5.444], [4.317, 1.161, 7.393], [8.194, 6.815, 6.312], [3.628, 3.622, 5.586], [8.135, 2.38, 6.903], [2.119, 3.805, 11.988], [0.884, 2.815, 6.17], [3.536, 6.479, 7.448], [10.202, 1.349, 9.264], [1.424, 10.497, 6.25], [8.848, 4.271, 8.416], [2.868, 0.084, 5.513], [5.616, 8.594, 6.008], [8.707, 2.393, 11.828], [0.703, 9.109, 5.931], [6.21, 6.821, 11.65], [1.89, 2.2, 10.005], [4.908, 10.258, 9.699], [10.112, 3.799, 6.082], [4.2, 2.199, 9.681], [3.204, 6.263, 9.076], [1.507, 2.741, 7.687], [4.594, 5.912, 9.845], [8.529, 8.198, 11.778], [4.574, 9.731, 12.693], [2.578, 7.633, 9.743], [6.59, 8.676, 19.785], [1.394, 9.048, 18.288], [10.102, 0.63, 22.418], [8.355, 10.014, 22.131], [10.075, 0.929, 20.176], [6.603, 9.692, 23.943], [8.353, 7.29, 21.939], [8.35, 2.041, 21.932], [10.009, 4.932, 18.613], [4.871, 6.119, 18.207], [1.593, 3.185, 14.854], [4.852, 8.545, 23.52], [10.164, 8.74, 20.154], [2.493, 8.07, 15.725], [1.351, 8.546, 23.524], [1.351, 4.768, 22.134], [4.964, 0.785, 18.392], [4.851, 10.015, 22.129], [8.351, 3.292, 23.518], [10.115, 5.019, 16.447], [8.352, 4.766, 22.132], [4.237, 4.44, 14.619], [8.435, 7.648, 19.869], [3.103, 1.999, 23.887], [3.106, 7.251, 23.896], [10.106, 8.004, 16.256], [6.602, 5.879, 22.423], [3.234, 10.371, 16.709], [10.236, 10.365, 18.412], [7.639, 4.418, 13.754], [4.85, 4.767, 22.132], [6.598, 7.251, 23.891], [6.601, 2.0, 23.886], [3.102, 6.172, 20.19], [8.324, 3.801, 18.257], [4.848, 7.292, 21.936], [6.585, 3.406, 20.077], [4.85, 2.041, 21.932], [10.098, 1.998, 23.89], [1.351, 10.016, 22.131], [3.101, 0.63, 22.417], [1.348, 7.294, 21.941], [3.162, 8.719, 20.017], [8.292, 2.247, 19.798], [8.353, 8.544, 23.522], [3.076, 4.877, 18.601], [3.1, 9.692, 23.944], [1.348, 2.043, 21.934], [4.85, 3.292, 23.518], [10.103, 9.691, 23.947], [10.099, 7.249, 23.9], [1.34, 7.686, 19.835], [10.101, 5.882, 22.426], [1.313, 2.354, 19.882], [1.35, 3.294, 23.52], [6.604, 0.629, 22.416], [3.1, 5.882, 22.424], [6.671, 10.08, 18.303], [10.005, 6.178, 20.249], [1.587, 0.943, 18.549], [6.642, 0.905, 20.295], [6.538, 4.818, 18.645], [4.849, 7.542, 19.706], [4.868, 2.204, 19.826], [6.601, 4.44, 23.945], [6.589, 6.155, 20.236], [8.256, 0.928, 18.267], [8.275, 6.436, 18.145], [10.083, 3.46, 20.04], [10.101, 4.439, 23.948], [1.168, 6.716, 16.151], [3.1, 4.44, 23.947], [2.997, 3.42, 20.032], [4.713, 5.541, 16.074], [1.49, 5.888, 14.279], [3.241, 0.878, 20.301], [6.976, 9.103, 16.527], [4.776, 3.682, 18.319], [0.348, 2.902, 16.156], [9.458, 0.062, 11.357], [4.05, 8.896, 15.884], [2.91, 5.421, 16.628], [2.694, 4.692, 13.593], [0.819, 8.647, 11.53], [3.14, 10.186, 18.557], [6.5, 4.7, 16.465], [3.766, 5.802, 12.397], [4.648, 8.783, 17.992], [8.341, 7.857, 16.646], [1.166, 3.621, 18.037], [8.665, 8.97, 18.282], [1.192, 6.299, 18.289], [7.43, 3.707, 12.077], [0.044, 1.174, 16.716], [8.142, 6.558, 15.318], [8.161, 4.712, 15.504], [4.964, 7.139, 15.55], [9.145, 3.021, 15.37]]}, "structure_after_r2SCAN": {"cell_angstrom": [10.5, 10.5, 29.0], "elements": "O Si O O O O Si O O O Si O O Si O O Si Si Si O O Si O O O Si Si O Si O O O Si O O Si Si O O Si O Si O Si O O O O Si Si O O Si O O Si O O Si O O O O O O O Si O O O Si O O O Hf O O O O O Hf O O Hf O O Hf O O O Hf O O O Hf O O O Hf O Hf O O O O O O O O O O O Hf O O Hf Hf Hf O O Hf O O Hf Hf Hf Hf Hf Hf Hf O O O Hf Hf Hf O O O O O O Hf O O Ti O O O O Nb O Ti O Nb O Nb O O O Ti O O O Ti O O Nb O O", "tags": "01001000101100110111010010110011010010011000100000010010000101110110111111221222111211221221211221211122211212222211212222212122211111112111121211111111111111111111111111", "positions_angstrom": [[7.891, 5.193, 6.191], [9.188, 1.418, 10.546], [6.822, 0.282, 7.921], [1.609, 0.13, 7.872], [2.524, 10.302, 10.302], [0.536, 1.276, 5.75], [8.693, 3.921, 6.855], [8.406, 7.182, 7.892], [3.556, 8.75, 12.074], [0.491, 7.145, 7.785], [9.419, 4.721, 9.857], [7.828, 1.713, 9.706], [2.058, 3.404, 5.241], [9.74, 7.282, 8.831], [0.126, 3.834, 10.388], [6.965, 8.762, 9.775], [4.563, 2.6, 8.13], [2.415, 8.772, 10.905], [1.75, 3.753, 10.43], [8.182, 4.809, 10.858], [5.439, 8.671, 7.624], [9.869, 9.008, 11.078], [3.94, 5.146, 5.102], [1.858, 6.798, 5.512], [2.358, 4.931, 9.469], [4.308, 0.776, 5.801], [5.22, 5.686, 11.265], [9.81, 8.748, 9.479], [6.03, 9.64, 8.775], [7.02, 7.79, 5.718], [4.724, 9.906, 14.217], [4.327, 0.771, 11.963], [7.302, 1.797, 8.187], [9.988, 6.213, 9.953], [4.41, 7.724, 5.357], [0.564, 7.515, 6.188], [7.023, 8.268, 11.328], [9.622, 7.086, 5.56], [4.414, 2.258, 5.052], [3.879, 0.765, 10.398], [6.195, 9.345, 12.202], [1.221, 1.483, 8.674], [6.127, 2.892, 8.228], [3.434, 6.524, 5.838], [5.805, 4.191, 11.612], [3.928, 3.719, 7.175], [5.436, 10.142, 5.444], [4.317, 1.161, 7.393], [8.194, 6.815, 6.312], [3.628, 3.622, 5.586], [8.135, 2.38, 6.903], [2.251, 3.837, 11.96], [0.884, 2.815, 6.17], [3.536, 6.479, 7.448], [10.198, 1.373, 9.236], [1.424, 10.497, 6.25], [8.848, 4.271, 8.416], [2.868, 0.084, 5.513], [5.616, 8.594, 6.008], [8.8, 2.406, 11.807], [0.703, 9.109, 5.931], [6.348, 6.817, 11.548], [1.909, 2.172, 10.011], [4.918, 10.248, 9.704], [10.112, 3.799, 6.082], [4.205, 2.21, 9.672], [3.297, 6.239, 9.067], [1.507, 2.741, 7.687], [4.75, 5.867, 9.711], [8.61, 8.202, 11.748], [4.695, 9.802, 12.622], [2.708, 7.592, 9.803], [7.001, 8.95, 19.6], [1.8, 9.303, 18.122], [10.522, 0.915, 22.232], [8.774, 10.299, 21.946], [10.485, 1.206, 19.989], [7.022, 9.977, 23.757], [8.773, 7.576, 21.753], [8.77, 2.326, 21.746], [10.415, 5.189, 18.449], [5.266, 6.372, 18.046], [2.034, 3.346, 14.746], [5.271, 8.83, 23.334], [10.573, 9.015, 19.982], [2.875, 8.269, 15.615], [1.771, 8.832, 23.338], [1.77, 5.053, 21.948], [5.374, 1.047, 18.212], [5.271, 10.3, 21.943], [8.771, 3.577, 23.332], [10.52, 5.222, 16.294], [8.772, 5.051, 21.946], [4.578, 4.642, 14.42], [8.846, 7.925, 19.684], [3.522, 2.284, 23.702], [3.526, 7.536, 23.71], [10.512, 8.246, 16.095], [7.021, 6.164, 22.237], [3.624, 10.601, 16.56], [10.644, 10.615, 18.24], [7.839, 4.566, 13.68], [5.269, 5.052, 21.947], [7.018, 7.536, 23.705], [7.02, 2.285, 23.7], [3.507, 6.452, 20.018], [8.73, 4.059, 18.063], [5.268, 7.577, 21.75], [6.999, 3.682, 19.895], [5.269, 2.326, 21.746], [10.518, 2.283, 23.705], [1.771, 10.301, 21.945], [3.521, 0.915, 22.231], [1.768, 7.579, 21.756], [3.577, 8.99, 19.841], [8.7, 2.515, 19.611], [8.773, 8.829, 23.336], [3.494, 5.145, 18.438], [3.52, 9.978, 23.758], [1.768, 2.328, 21.748], [5.27, 3.577, 23.332], [10.523, 9.976, 23.761], [10.519, 7.534, 23.714], [1.742, 7.948, 19.654], [10.521, 6.167, 22.24], [1.716, 2.62, 19.694], [1.77, 3.579, 23.334], [7.023, 0.914, 22.23], [3.52, 6.167, 22.239], [7.088, 10.345, 18.119], [10.42, 6.458, 20.066], [1.995, 1.202, 18.367], [7.055, 1.18, 20.107], [6.938, 5.09, 18.472], [5.266, 7.801, 19.534], [5.283, 2.476, 19.638], [7.02, 4.725, 23.76], [7.013, 6.435, 20.053], [8.652, 1.196, 18.087], [8.681, 6.695, 17.967], [10.484, 3.739, 19.879], [10.52, 4.724, 23.762], [1.538, 6.924, 15.98], [3.519, 4.725, 23.762], [3.4, 3.69, 19.854], [5.088, 5.715, 15.856], [1.787, 6.056, 14.136], [3.657, 1.153, 20.11], [7.383, 9.335, 16.355], [5.183, 3.939, 18.144], [0.74, 3.137, 16.006], [9.533, 0.061, 11.336], [4.429, 9.074, 15.79], [3.296, 5.627, 16.463], [2.949, 4.804, 13.475], [0.894, 8.62, 11.523], [3.542, 10.446, 18.402], [6.877, 4.936, 16.32], [3.905, 5.888, 12.205], [5.064, 9.027, 17.829], [8.748, 8.096, 16.458], [1.551, 3.86, 17.872], [9.073, 9.231, 18.097], [1.596, 6.546, 18.114], [7.53, 3.727, 12.073], [0.407, 1.425, 16.573], [8.575, 6.747, 15.142], [8.534, 4.918, 15.356], [5.352, 7.334, 15.385], [9.58, 3.281, 15.124]]}, "run_times": ["melt and quench of 2 cells with the learned potential PET-MAD, 64 runs (170 atoms): 3,146 to 6,176 s each on 4 vCPUs (AMD EPYC, Intel Xeon).", "r²SCAN relaxation, 128 runs (170 atoms): 121 to 944 s each on 16 vCPUs (AMD EPYC, Intel Xeon).", "HSE06 single point, 4 runs (170 atoms): 525 to 1,645 s each on 16 vCPUs (AMD EPYC, Intel Xeon)."]}